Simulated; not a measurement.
{"formula": "Y2Cu2Sn", "space_group": "Cmmm", "property": "optical response and colour of a metal", "method": {"name": "r²SCAN", "program": "dft", "known_error": "In our tests on 21 metals, its reflectance near 633 nm missed the measured one by 4 percentage points in the median, but by 19 to 28 in copper, TiN and AuAl₂, and in an earlier test by 38 in VN."}, "notes": ["The spectrum is that of independent particles, without local fields or spin–orbit coupling. The free electrons' damping isn't calculated, but taken as 0.1 eV. The transitions between bands are smeared by 0.1 eV, and their lifetimes, which would smooth peaks and dips, are left out.", "A reflectance is a flat surface's at normal incidence, and the colour is that of its mirror reflection in daylight. They and ε are means over polarisations. The film is free-standing and has that mean ε, and the sunlight is AM1.5G. The sphere is far smaller than the wavelength, and a value for a range is a mean over photon energy. The dip is the lowest clear local minimum from 390 to 750 nm, and its place is only rough.", "r²SCAN puts the filled d bands of Cu too high, so any transitions from them begin too low, in a true metal by some tenths of an eV.", "The lowest plasmon is taken as the first energy at which ε₁ rises through zero with an ε₂ under 2, or under 5 if that zero is sharp. The strongest peak of energy loss can lie far higher. Over 8 eV ε₁ often grazes zero, so the plasmon can be many eV wide, and another zero could have counted. Its energy hasn't been tested against measurement."], "structure": {"cell": {"a": 4.284, "b": 13.642, "c": 3.633}, "sites": [["Y", "4i", 0, 0.1318, 0], ["Cu", "4j", 0, 0.2975, 0.5], ["Sn", "2c", 0.5, 0, 0.5]], "relaxed_in": "r²SCAN", "starting_structure": "a calculated one from the Alexandria database"}, "values": {"unscreened_plasma_energy_of_free_electrons_eV": 4.23, "least_unscreened_plasma_energy_over_polarisations_eV": 3.18, "polarisation_of_plasmon_and_onset": "along c", "lowest_plasmon_eV": 13.7, "interband_onset_eV": null, "reflectance_percent": {"450 nm": 46, "550 nm": 43, "633 nm": 48, "650 nm": 50}, "permittivity_at_633_nm": {"ε1": -1.3, "ε2": 12}, "dip_in_reflectance": {"wavelength_nm": 530, "reflectance_percent": 43}, "interband_ε2": {"0.5 eV": 61, "0.75 eV": 46, "1 eV": 29, "1.25 eV": 19, "1.5 eV": 17, "2 eV": 12, "3 eV": 12, "5 eV": 6.7}, "plasmonic_quality_−ε1/ε2_at_633_nm": 0.11, "colour_CIELAB": {"L*": 73, "a*": 4, "b*": -2, "C*": 4}, "sunlight_absorbed_by_an_opaque_piece_percent": 42, "daylight_through_a_10_nm_film_percent": 35, "width_of_hyperbolic_range_eV": 0.0, "absorption_of_a_small_sphere_in_water_um2_per_um3": {"400 to 700 nm": 20, "700 to 1350 nm": 6.4}, "mean_interband_ε2_from_800_to_2500_nm": 32}, "ground_state": {"method": "r²SCAN", "program": "dft", "energy_above_hull_meV_per_atom": 42, "magnetic_order": "none"}, "notes_on_the_results": {"notes": ["The free electrons' plasma energy is 4.23 eV (3.2 along a, 3.2 along b and 5.8 along c). The plasmon is given for light polarised along c, where the crystal conducts best. That polarisation's ε₁ first rises through zero at 2.26 eV, but with an ε₂ of 10 that is too damped to count as a plasmon. The lowest zero that is sharp, or has little loss, is the plasmon at 13.70 eV.", "For light polarised along c, the ε₂ of the transitions between bands is already over 1 at 0.3 eV, the lowest energy that is looked at, so no onset is given. A clear window, in which it stays under 1 just above the plasmon, is looked for only where the plasmon lies under 5 eV.", "At 633 nm, depending on the polarisation, it reflects 45% along a, 51% along b and 49% along c, a contrast of 6 points.", "The absorption of a small sphere of it in water has no strong, clear peak between 0.5 and 5 eV, but rises to 79 μm² per μm³ by 5 eV. The sphere's plasmon needs ε₁ near −3.5 and a small ε₂.", "From 2.96 eV to 3.54 eV, ε₁ is negative for one polarisation and positive for another, and that is the widest of several such stretches. But to count as hyperbolic it has to be larger in size than ε₂ in both, and no such range is 0.05 eV wide. Within that stretch it comes nearest at 3.08 eV, where ε is −1.6 + 10i along a, 1.4 + 14i along b and −0.72 + 10i along c."]}, "run_times": {"this_property": ["r²SCAN single point with independent-particle optics (5 atoms, 576 k-points, 41 empty bands, k·p interpolation between the k-points): 22 min on 4 vCPUs (AMD EPYC)."]}}